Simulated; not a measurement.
{"formula": "Rh", "space_group": "Fm-3m", "property": "the elastic constants, and the bulk, shear and Young's moduli", "method": {"name": "small strains, starting from the crystal as relaxed in LDA", "program": "our DFT code", "run_in": "LDA", "as_run": ["Our DFT code strained the relaxed crystal, in LDA."], "in_general": "The cell is strained slightly along each independent direction, its atoms are relaxed, and the elastic constants are read from the stresses, in the ground state's own method and magnetic order. The moduli are Hill's means for a dense polycrystal at 0 K. They say how a perfect crystal gives at first, and nothing of when it yields or breaks. Our DFT code, VASP or ABINIT gives the forces and stresses, and our own scripts fit the constants to them. Outside our DFT code they also relax the atoms, and they correct VASP's stress for its cutoff."}, "notes": ["Our DFT code strained the relaxed crystal, in LDA."], "structure": {"cell": {"a": 3.754}, "sites": [["Rh", "4a", 0, 0, 0]], "relaxed_in": "LDA", "starting_structure": "a measured one from the Crystallography Open Database"}, "values": {"bulk_modulus_in_GPa": 319, "shear_modulus_in_GPa": 181, "Young's_modulus_in_GPa": 457}, "notes_on_the_results": {"notes": ["Elastic constants in GPa (atoms relaxed under strains of about 2%): C₁₁ = 500, C₁₂ = 229, C₄₄ = 220.", "A polycrystal, by Hill's mean: bulk modulus 319 GPa, shear modulus 181 GPa, Young's modulus 457 GPa, Poisson's ratio 0.26."]}, "run_times": {"this_calculation": ["Our DFT code, LDA relaxation in a fixed cell for the elastic constants, 2 runs (1 atom, 31×31×31 k-mesh, 1 step): 7 to 9 s each on 4 vCPUs (AMD EPYC)."]}}